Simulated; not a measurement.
{"formula": "YCrIrO6", "space_group": "P-31c", "property": "band gap", "method": {"name": "HSE06, without phonons or spin–orbit coupling", "program": "dft", "known_error": "In our tests on 44 magnetic insulators of 3d metals, HSE06 missed the measured gap, mostly an edge of absorption, by 0.7 eV on average, and was usually too wide."}, "notes": ["HSE06's band edges were sought on its k-mesh, at points where the ground state's bands lie at or near their edges, and where its own levels pointed to a narrower gap. So a place that symmetry doesn't fix is usually taken from those bands, and is only rough.", "Spin–orbit coupling, which is left out, may change this gap.", "An atomic sphere holds only a third to three quarters of a 4d or 5d ion's spin.", "Coordinates of k are in the reciprocal axes of the conventional cell.", "The remaining notes are on the crystal's structure and ground state.", "The magnetic orders were compared without spin–orbit coupling, which is strong on Ir, and can change which is lowest.", "r²SCAN+U can choose the wrong magnetic order, or give one to a crystal that really has none."], "caution": "Some of these results are doubtful; see the notes after them.", "values": {"band_gap_eV": 1.35, "gap_type": "indirect", "valence_top_at": "near k = (0.67, −0.33, 0.04)", "conduction_bottom_at": "Γ", "least_direct_gap_eV": 1.59, "least_direct_gap_at": "near k = (0.61, −0.21, 0.05)", "band_gap_with_spin_orbit_eV": null, "sizes_of_the_largest_moments_within_atomic_spheres_μB": {"Cr": 2.34, "Ir": 1.15, "O": 0.17}}, "structure": {"cell": {"a": 5.083, "c": 9.688}, "sites": [["Y", "2b", 0, 0, 0], ["Cr", "2c", "1/3", "2/3", 0.25], ["Ir", "2d", "2/3", "1/3", 0.25], ["O", "12i", 0.0027, 0.3631, 0.6405]], "relaxed_in": "r²SCAN+U (U = 1 eV on Cr)", "starting_structure": "a calculated one from the Open Quantum Materials Database"}, "ground_state": {"method": "r²SCAN+U", "program": "dft", "energy_above_hull_meV_per_atom": 46, "band_gap_eV": 0.54, "band_gap_with_spin_orbit_eV": 0.57, "magnetic_order": "antiferromagnetic"}, "notes_on_the_results": {"notes": ["HSE06 can hold up moments and open a false gap in a compound of a 4d or 5d metal that is really a metal, as many ruthenates and molybdates are.", "HSE06 with spin–orbit coupling isn't set up here for magnets. The change that the coupling makes in r²SCAN+U would leave a gap of 1.38 eV, but what it does to this partly filled shell there needn't hold in HSE06."]}, "run_times": {"this_property": ["HSE06 single point with band energies (18 atoms, 48 k-points, bands at 5 k-points, spin-polarised): 1.9 min on 16 vCPUs (AMD EPYC)."]}}